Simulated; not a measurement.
{"material": "amorphous Si₀.₉Y₀.₁O₁.₉₅ on 4H-SiC", "family": "amorphous insulators on GaN and silicon carbide", "design": {"channel": "4H-SiC", "host": "Si", "guest": "Y", "share": 0.1, "nitrogen": 0}, "what": "band alignment of amorphous Si₀.₉Y₀.₁O₁.₉₅ on 4H-SiC(0001)", "method": "The line-up is the mean of 10 stacks in r²SCAN, and the insulator's edges are the median of 6 vibrating cells in dielectric-dependent PBE0. All were quenched with the learned potential PET-MAD. The channel's edges are HSE06's, with spin–orbit coupling. The code is our DFT code, but for the channel's lattice and spin–orbit shift and the permittivity, which are VASP's. The interfaces are abrupt, with no interlayer. A stack has a gap if r²SCAN gives it over 0.3 eV at its one k-point. The others are averaged in, and the barriers are unsound if they are the majority. The optical permittivity is from r²SCAN in VASP.", "check_against_measurements": {"summary": "Barriers for holes were compared with 18 photoemission values from three groups, mostly of simple oxides on GaN. A change of insulator within one group's values was 0.63 eV off, against 1.03 eV for predicting no change, but among the metal oxides alone it was hardly better than predicting no change. Barriers for electrons failed the same check (1.6 eV off, no better than no change), and oxynitrides, the interface's own dipole and the other properties are unchecked.", "properties": {"barrier for holes": {"bar": "missed, with an error in a change of 0.63 eV, where 0.5 was allowed and predicting no change gives 1.03", "least_change_taken_as_resolved": "0.65 eV"}}, "failed": {"barrier for electrons": "an error in a change of 1.63 eV, against a bar of 0.50 and 1.60 for predicting no change"}}, "known_limit": "Against 12 measured cases on GaN and SiC, ten of this method's conduction edges were within about 0.8 eV, as often high as low. MgO's was about 3 eV too low, and that of an oxide of Al and Ti 1.5 eV too high. So a change in the barrier for electrons between insulators was no better than predicting none.", "caveats": ["By our own rule, a cell is partly crystallised if its cations' strongest Bragg peak is over half a perfect crystal's. Glassy ones have 0.15 to 0.4 of it, and some lie between.", "The hybrid's gaps of these glasses can miss those of real films by about 2 eV either way. Silica's is 9.9 eV against a measured 8.9 (Afanas'ev and Stesmans, 2000), and MgO's barriers on GaN are 2.3 eV for holes and 0.1 for electrons, against a measured 1.2 and 2.8 (Supardan and colleagues, 2019)."], "against_photoemission": "This very pair wasn't compared. In the check's SiO₂ on 4H-SiC, the insulator's conduction edge over the channel's valence edge is 0.13 eV above one group's measured value, and the barrier for holes is 0.88 eV above one group's measured value. This design may miss by another amount.", "percent_of_stacks_with_a_gap": 80.0, "channel_gap_ev": 3.137, "values": {"electron_barrier_ev": 2.963, "hole_barrier_ev": 2.754, "insulator_gap_ev": 8.854, "density_g_cm3": 2.461, "optical_permittivity": 2.251}, "standard_errors_of_sampling": {"electron_barrier_ev": 0.328, "hole_barrier_ev": 0.278, "insulator_gap_ev": 0.331, "density_g_cm3": 0.036, "optical_permittivity": 0.026}, "partly_crystallised_but_counted_with_the_rest": {"stacks": "0 of 10", "cells_of_the_glass": "0 of 6"}, "definitions": "The barrier for holes is the channel's valence edge less the insulator's, and that for electrons is the insulator's conduction edge less the channel's. By our own rule, the glass's valence edge passes over one filled level for every 20 anions, which in oxides usually puts it 0.2 to 0.7 eV under the highest, and with nitrogen can put it further. Its conduction edge passes over up to as many empty levels that are spread over fewer than ten atoms.", "run_times": ["r²SCAN and HSE06 on the channel's crystal in our DFT code (8 atoms): 8 s on 16 vCPUs (Intel Xeon).", "melt, quench and vibrations of the glass with PET-MAD, 6 runs (115 atoms): 2,351 to 2,452 s each on 4 vCPUs (AMD EPYC).", "r²SCAN relaxation of the glass in our DFT code, 6 runs (115 atoms): 103 to 440 s each on 16 vCPUs (AMD EPYC).", "levels of the glass in our DFT code, once with HSE06 and twice with dielectric-dependent PBE0, 6 runs (115 atoms): 226 to 365 s each on 16 vCPUs (AMD EPYC).", "melt and quench of the insulator on the channel with PET-MAD, 10 runs (286 atoms): 726 to 3,423 s each on 16 vCPUs (AMD EPYC, Intel Xeon).", "r²SCAN relaxation of the stack in our DFT code, 10 runs (382 atoms): 170 to 627 s each on 16 vCPUs (AMD EPYC, Intel Xeon)."]}